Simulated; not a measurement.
{"formula": "C12H14Cl2N2O8", "space_group": "P-1", "property": "refractive index and optical absorption", "method": {"name": "r²SCAN+rVV10 by independent particles, moved to HSE06's gap, without excitons, local fields, phonons or spin–orbit coupling", "program": "dft", "known_error": "In our tests on three crystals of molecules or rare-gas atoms the refractive index was 6 to 9% too high, partly because their relaxed cells are denser than the measured ones."}, "notes": ["Local fields, which are strong in a molecule or a molecular ion, would lower the index most along its bonds, and can halve the birefringence, though they hardly changed a carbonate's.", "The onsets rest on HSE06's gap, which is too narrow in such crystals, and leave out excitons, which lower a real edge and so take back much of that error, or reverse it. In our two tests, that gap lay 0.3 and 0.4 eV above the measured edge of absorption.", "Coordinates of k are in the reciprocal axes of the conventional cell.", "The remaining notes are on the crystal's structure and ground state.", "In a crystal of molecules, the gap in r²SCAN+rVV10 was typically 35 to 45% narrower than by G₀W₀ in our tests."], "values": {"refractive_index_at_long_wavelengths": 1.68, "electronic_permittivity": 2.82, "refractive_index_at_589_nm": 1.71, "refractive_index_at_589_nm_by_polarisation": {"at 30° from b": 1.54, "at 27° from a": 1.77, "at 18° from c": 1.8}, "birefringence_at_long_wavelengths": 0.228, "birefringence_at_589_nm": 0.251, "abbe_number": 34, "onset_of_direct_absorption_at_1_per_μm_eV": 4.75, "onset_above_band_gap_eV": 0.01, "onset_of_direct_absorption_at_10_per_μm_eV": 5.47, "direct_absorption_at_589_nm_per_μm": 0, "efficiency_of_an_ideal_solar_cell_0.5_μm_thick_by_direct_absorption_percent": 0.0}, "structure": {"cell": {"a": 6.059, "b": 6.519, "c": 9.696, "alpha": 98.15, "beta": 95.5, "gamma": 99.54}, "sites": [["C", "2i", 0.0437, 0.1175, 0.0255], ["C", "2i", 0.0532, 0.7483, 0.55], ["C", "2i", 0.1387, 0.1781, 0.4122], ["C", "2i", 0.1651, 0.1366, 0.2724], ["C", "2i", 0.1773, 0.7573, 0.7929], ["C", "2i", 0.2117, 0.7153, 0.6539], ["H", "2i", 0.0469, 0.7876, 0.0352], ["H", "2i", 0.0788, 0.7173, 0.4406], ["H", "2i", 0.2231, 0.1585, 0.018], ["H", "2i", 0.2673, 0.1525, 0.4901], ["H", "2i", 0.2927, 0.7338, 0.8791], ["H", "2i", 0.3068, 0.0753, 0.2341], ["H", "2i", 0.3608, 0.6543, 0.6284], ["O", "2i", 0.2392, 0.2683, 0.7588], ["O", "2i", 0.4194, 0.4914, 0.1589], ["O", "2i", 0.4268, 0.7768, 0.3412], ["O", "2i", 0.4639, 0.8404, 0.1093], ["N", "2i", 0.0087, 0.1691, 0.1734], ["Cl", "2i", 0.4819, 0.2912, 0.7872]], "relaxed_in": "r²SCAN+rVV10", "starting_structure": "a measured one from the Crystallography Open Database"}, "ground_state": {"method": "r²SCAN+rVV10", "program": "dft", "energy_above_hull_meV_per_atom": 636, "magnetic_order": "none"}, "notes_on_the_results": {"notes": ["Every transition is moved up by 1.15 eV, which makes the least direct gap 4.75 eV, as in HSE06. That is also its band gap, to within 0.02 eV.", "The transition across r²SCAN+rVV10's least direct gap, at the zone-boundary point k = (0, 0.5, 0), is weak: its Kane energy 2|p|²/m is 0.27 eV, as a mean over polarisations. That is summed over the 2 transitions within about 0.03 eV of the lowest. The first transition at that point whose mean Kane energy is 1 eV or more lies 0.86 eV higher.", "Some polarisation reaches 1 per μm at 4.75 eV, and at 4.89 eV all of them do, a spread of 0.14 eV. The first polarisation lies at 42° from a and the last at 33° from b, 89° apart.", "Up to 12 eV, the mean ε₂, smoothed by 0.1 eV, has peaks of 3.7 at 5.9 eV, 2.7 at 6.7 eV and 2.2 at 10.0 eV."]}, "run_times": {"this_property": ["HSE06 single point with band energies (38 atoms, 18 k-points, bands at 9 k-points): 22 s on 16 vCPUs (AMD EPYC).", "r²SCAN+rVV10 single point with independent-particle optics (38 atoms, 60 k-points, 158 bands, k·p interpolation between the k-points): 39 s on 16 vCPUs (AMD EPYC).", "r²SCAN+rVV10 single point with independent-particle optics (38 atoms, 60 k-points, 1 k-point for the optics, 58 empty bands): 23 s on 16 vCPUs (AMD EPYC).", "Together these used 22 vCPU-minutes."]}}